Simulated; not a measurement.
{"formula": "CsTbCdSe3", "space_group": "Cmcm", "property": "relaxed structure and ground state", "method": {"name": "r²SCAN0", "program": "our DFT code", "in_general": "The crystal is relaxed with density functional theory in our DFT code, a plane-wave PAW code, using r²SCAN0, a hybrid of r²SCAN with a quarter of exact exchange, with spin. DFT starts from a learned potential's guess (PET-MAD or PET-OMat) where that lies near the starting structure, and from the starting structure too where the guess goes far. A few collinear magnetic orders are tried wherever a moment survives, and the relaxation keeps the starting symmetry unless such an order lowers it. All this is at 0 K, for perfectly ordered crystals, without zero-point energy, spin–orbit coupling, a Hubbard U or long-range dispersion forces. Here r²SCAN relaxes each crystal first and searches its magnetic orders. r²SCAN0 then relaxes it again on a coarser k-mesh, and its energy is corrected to the usual mesh by the change that r²SCAN shows between the two. In HSE06, where we tested it, that leaves an error of about 2 meV per atom in an insulator, and up to 20 in a metal. Where both functionals give a crystal no moments and a gap of over 0.15 eV, and r²SCAN shows that the coarser mesh displaces its structure, that is corrected in the same way.", "caveats": ["r²SCAN0 is meant for wide gaps. In our tests, those that it put under 5 eV were 0.8 eV too wide on average.", "Holding 4f in the core can leave false steps in formation energy against La and Lu, which keep it in the valence. We haven't measured them in r²SCAN0. A frozen 4f shell overstates the lanthanides' contraction. In our r²SCAN tests against measured cells, insulators' volumes were typically 2% too large with Pr or Nd and 1 to 2% too small with Dy to Tm, against 0.5% too large with Y, La or Lu.", "Our PAW files hold the 4f electrons of Tb in the core, as those of a trivalent ion, so its 4f moments and levels are left out unless a method treats that shell by name."]}, "notes": ["Tb is calculated as trivalent, with its 4f electrons held in the core, so their moment and levels are left out. Its PAW file is pslibrary's, regenerated by Quantum ESPRESSO 7.5's atomic code with an added f projector that was set by agreement with VASP.", "Holding 4f in the core can leave false steps in formation energy against La and Lu, which keep it in the valence. We haven't measured them in r²SCAN0. A frozen 4f shell overstates the lanthanides' contraction. In our r²SCAN tests against measured cells, insulators' volumes were typically 2% too large with Pr or Nd and 1 to 2% too small with Dy to Tm, against 0.5% too large with Y, La or Lu."], "structure": {"cell": {"a": 4.278, "b": 16.099, "c": 11.171}, "sites": [["Cs", "4c", 0, 0.2576, 0.25], ["Tb", "4a", 0, 0, 0], ["Cd", "4c", 0, 0.5412, 0.25], ["Se", "4c", 0, 0.9419, 0.25], ["Se", "8f", 0, 0.3819, 0.5465]], "relaxed_in": "r²SCAN0", "starting_structure": "a measured one from the Crystallography Open Database", "before_relaxation": {"space_group": "Cmcm", "cell": {"a": 4.261, "b": 15.832, "c": 11.11}, "sites": [["Cs", "4c", 0, 0.2574, 0.25], ["Tb", "4a", 0, 0, 0], ["Cd", "4c", 0, 0.5416, 0.25], ["Se", "4c", 0, 0.9402, 0.25], ["Se", "8f", 0, 0.3793, 0.546]]}}, "values": {"volume_Å3_per_atom": 32.06, "density_g_per_cm3": 5.54, "formation_energy_eV_per_atom": -1.713, "band_gap_eV": 4.07, "least_direct_gap_eV": 4.07, "magnetic_order_without_4f_moments": "none"}, "measured": ["Measured at 153 K: a = 4.261 Å, b = 15.832 Å and c = 11.110 Å (Mitchell et al., Inorganic Chemistry, 2003; COD 4313793). The relaxed volume is 2.6% larger. In the measured cell, the relaxed fractional coordinates put every atom within 0.05 Å of its measured place."], "notes_on_the_results": {"notes": ["Relaxed CsTbCdSe₃: space group Cmcm, 12 atoms in the primitive cell, 32.06 Å³ per atom, 5.54 g/cm³", "Neighbours: Cs has 8 Se (2 at 3.66, 4 at 3.85 and 2 at 3.87 Å). Tb has 6 Se (4 at 2.91 and 2 at 2.95 Å) [TbSe₆ octahedron, angles 85 to 95°]. Cd has 4 Se (2 at 2.59 and 2 at 2.67 Å) [CdSe₄ tetrahedron, angles 106 to 123°]. Se1 has 2 Cd at 2.67 Å (106° apart), 2 Tb at 2.95 Å and 2 Cs at 3.66 Å. Se2 has 1 Cd at 2.59 Å, 2 Tb at 2.91 Å and 3 Cs (2 at 3.85 and 1 at 3.87 Å). The shortest Tb–Cd distance is 3.58 Å.", "Formation energy: −1.713 eV per atom, from bcc Cs (space group Im-3m), hcp Tb (space group P6_3/mmc, with weak ferromagnetic 5d moments in r²SCAN0), hcp Cd (space group P6_3/mmc) and trigonal Se (space group P3_121).", "Magnetism: no moments. Tb's 4f moment is left out, since its 4f electrons are held in the core.", "r²SCAN had relaxed the crystal to 32.18 Å³ per atom.", "Band gap (r²SCAN0): 4.07 eV, direct, at Γ. On this structure r²SCAN's gap is 2.68 eV, and direct. r²SCAN0 is meant for wide gaps. In our tests, those that it put under 5 eV were 0.8 eV too wide on average."]}, "run_times": {"this_calculation": ["Our DFT code, r²SCAN single point, 4 runs (12 atoms): from 7 s (20 k-points) to 18 s (24 k-points, spin-polarised) on 4 vCPUs (AMD EPYC), summing to 51 s.", "Our DFT code, r²SCAN relaxation (12 atoms, 24 k-points, 5 steps): 18 s on 4 vCPUs (AMD EPYC).", "Our DFT code, r²SCAN0 relaxation (12 atoms, 20 k-points, 4 steps): 6.2 min on 16 vCPUs (AMD EPYC).", "Our DFT code, r²SCAN single point with band energies (12 atoms, 24 k-points, bands at 49 k-points): 10 s on 16 vCPUs (Intel Xeon).", "Our DFT code, r²SCAN single point with band energies (12 atoms, 24 k-points, bands at 8 k-points): 14 s on 4 vCPUs (AMD EPYC).", "Our DFT code, r²SCAN0 single point with band energies (12 atoms, 24 k-points, bands at 1 k-point): 67 s on 16 vCPUs (AMD EPYC).", "Together these used 2.1 vCPU-hours."]}}